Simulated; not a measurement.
{"fragment": "CH3OH", "formula": "CH4O", "covered_by": "chd*, 3 in the cell, or 1.9 a nm²", "abbreviations": {"chd": "1,3-cyclohexadiene, C6H8"}, "face": "Ru(0001)", "about": "Part of a network of reactions for the thermal atomic layer deposition of Ru on itself. The slab was cut from the crystal at rev-vdW-DF2's lattice (a = 2.711, c = 4.276 Å), and is 6.4 Å thick, with its lowest 50% of atoms held. In rev-vdW-DF2's tests of this slab with Cl, CO and an adatom, a finer k-mesh than the energies' moved an energy of adsorption by up to 0.01 eV (0.5%), a wider cell (where the site was the same) by 0.01 eV (0.6%), and more held layers by 0.07 eV (3.3%), where the percentages are of those energies' mean size.", "method": "Plane-wave PAW DFT in our DFT code. rev-vdW-DF2 made the structures and vibrations, from starts that learned potentials proposed, and r²SCAN+rVV10, optB88-vdW and RPBE are single points on those structures. optB88-vdW is close kin to rev-vdW-DF2, so their agreement shows little. RPBE has no dispersion, so it binds large fragments too weakly, to the slab and to each other. A star marks what is adsorbed. Energies are electronic, with no zero-point energy unless they say so. PET-MAD ran with D3 dispersion. The slab is Ru100, with its lowest 50 atoms held, in a cell of 1.59 nm² by 25 Å, with a dipole correction. Its k-mesh is 2×2 shifted for structures and 3×3 shifted for energies, which are extrapolated from a Gaussian smearing of 0.2 eV. Each energy had a search for lower electronic states. rev-vdW-DF2's also tested for a magnet, and the other methods have spin only where it found one. In a bond or a structure the slab's atoms are marked (s) and the layer's (l), and z is from the slab's highest atom under the layer alone. Atoms count as bonded within 1.22 times the sum of their covalent radii plus 0.1 Å, and hollows of different stacking aren't told apart. Wavenumbers are with the slab held still, so by the reduced mass the stretch of a bond to one of its atoms is too low, by up to about half where that atom is much the lighter. The layer is held still too, so the stretch of a heavy atom's bond to one of its light atoms can be several times too low. The layer's copies are spectators, and whatever the equation names is added to them. Every structure has that same count, which stay whole on the slab but are arranged anew, and its energy is taken against the layer alone, as its own search arranged it, which needn't be the lowest way. What is added can squeeze the spectators into the rest of a small cell, which can cost more than on a wide face at this coverage. Only a metal atom that is added, bare or in a complex, may bond to spectators, and not if one of its ligands is their like. Any other bond to one counts as another species, and so as another step. Whether such a layer would form, or last at a process's temperature, isn't tested here.", "the_layer_alone_in_rev-vdW-DF2": {"copies_by_their_bonds": {"C to 1 Ru (×3); C to 2 Ru; H to 1 Ru": 3}}, "known_errors": ["Against 9 binding energies of H, O and small molecules on Ru, Rh and Ir, derived from measurements, the mean absolute error was 0.33 eV (29% of the mean size) in rev-vdW-DF2, 0.49 (43%) in r²SCAN+rVV10, 0.33 (29%) in optB88-vdW and 0.29 (25%) in RPBE. In rev-vdW-DF2, all of them were too strong. RPBE's error is mostly that of NH₃ and two alkanes, which it binds too weakly or not at all. In rev-vdW-DF2, 7 differences between them of over 0.2 eV (0.61 on average) were 25% off, and 100% had the right sign. So rev-vdW-DF2 missed our pass mark (0.2 eV and 25%, with differences under 50% off and 85% right in sign). Trends between faces are barely tested. No measured case had a halogen, a precursor or a large ligand, or was on Mo or a compound.", "That check is of clean faces. Among spectators only two values were checked, water's binding among O on Ru and CO's barrier to burning among O on Rh (with 0.44 of a layer, against the measured 0.5), and the mean absolute error was 0.18 eV (20% of the mean size) in rev-vdW-DF2, 0.33 (37%) in r²SCAN+rVV10, 0.18 (21%) in optB88-vdW and 0.27 (30%) in RPBE. These are too few for a pass.", "A lower arrangement may exist. A fragment that is no step's reactant has seldom had such a start.", "Of 161 random states and tops on covered faces, a search twice as long from another seed found one lower by over 0.1 eV for 29 (18%), by 1.12 eV at most, and only a higher one for 25. It found one for 1 of the 2 that had none.", "In 14 random cases with no spin in the narrower cells, VASP's r²SCAN+rVV10 gave the saddles' heights over their two ends within 0.008 eV of this program's on average (1.0% of their mean size), and 0.04 eV at worst."], "search": "The learned potential PET-MAD relaxed 73 starts, and then 32 changes to the lowest. Another learned potential relaxed the lowest again. DFT relaxed 5 of the proposed structures. The given state is from one that was taken from the path of a step.", "reaction": "CH3OH(g) → CH3OH*", "its_energy_eV": {"covered": {"rev-vdW-DF2": -0.67, "r²SCAN+rVV10": -0.71, "optB88-vdW": -0.75, "RPBE": 0.11, "range": "0.86 eV, 154% of their mean size (0.08 eV without RPBE)", "signs": "differ, but only by RPBE's"}, "clean": {"rev-vdW-DF2": -0.76, "r²SCAN+rVV10": -0.92, "optB88-vdW": -0.78, "RPBE": -0.12}}, "rise_from_the_clean_face_eV": {"rev-vdW-DF2": 0.09, "r²SCAN+rVV10": 0.21, "optB88-vdW": 0.04, "RPBE": 0.24, "range": "0.20 eV, 138% of their mean size (0.17 eV without RPBE)", "signs": "agree"}, "in_rev-vdW-DF2": {"bonded": "O to 1 Ru", "bonded_on_the_clean_face": "O to 1 Ru", "bonds_to_the_slab_Å": {"O5–Ru(s)": [2.33]}, "own_bonds_Å": {"C1–H2": 1.1, "C1–H3": 1.1, "C1–H4": 1.1, "C1–O5": 1.44, "O5–H6": 0.99}, "bader_charge_e": -0.03, "bader_charges_e": {"C1": 0.45, "H2": 0.02, "H3": 0.01, "H4": 0.03, "O5": -1.07, "H6": 0.54}, "work_function_eV": {"the_layer_alone": 3.68, "with_it": 3.64}, "wavenumbers_cm-1": "32 87 120 152 171 229 504 959 1033 1120 1281 1397 1422 1434 2910 2982 3022 3358", "to_the_nearest_spectators_Å": ["H2–H(l) 2.35", "O5–H(l) 2.60", "H4–H(l) 3.04"], "structure_Å": "C1 0.00 0.00 3.05; H2 0.70 -0.77 2.68; H3 -0.29 -0.21 4.09; H4 0.49 0.98 2.98; O5 -1.18 0.07 2.22; H6 -1.57 -0.83 2.13; Ru(s) -0.97 0.26 -0.10; H(l) 2.72 -1.95 2.51; H(l) -2.44 2.10 3.26; H(l) 2.50 3.20 3.50"}, "notes": ["Some of the clean face's values are from a cell of another width."], "run_times": ["a search for a fragment's layers with the learned potential PET-MAD (226 atoms): 4,389 s on 16 vCPUs (AMD EPYC).", "anneals by molecular dynamics, and relaxations with a learned potential, and not DFT (142 atoms): 111 s on one shared H100.", "relaxations with a learned potential, and not DFT, 2 runs (142 to 148 atoms): 1 to 3 s each on one shared H100.", "rev-vdW-DF2 relaxation of a slab in our DFT code, 9 runs (142 to 148 atoms): 220 to 794 s each on 16 vCPUs (AMD EPYC, Intel Xeon).", "rev-vdW-DF2 single point on a slab in our DFT code, with a search for lower electronic states, 4 runs (142 to 148 atoms): 130 to 2,450 s each on 16 vCPUs (AMD EPYC, Intel Xeon).", "a search for a fragment's poses with the learned potential PET-MAD (106 atoms): 218 s on 16 vCPUs (AMD EPYC).", "a search for a fragment's poses among spectators with the learned potential PET-MAD (148 atoms): 598 s on 16 vCPUs (AMD EPYC).", "r²SCAN+rVV10 single point on a slab in our DFT code, with a search for lower electronic states, 2 runs (142 to 148 atoms): 298 to 343 s each on 16 vCPUs (AMD EPYC).", "optB88-vdW single point on a slab in our DFT code, with a search for lower electronic states, 2 runs (142 to 148 atoms): 106 to 146 s each on 16 vCPUs (AMD EPYC).", "RPBE single point on a slab in our DFT code, with a search for lower electronic states, 2 runs (142 to 148 atoms): 69 to 141 s each on 16 vCPUs (AMD EPYC).", "rev-vdW-DF2 force constants of an adsorbate by finite differences in our DFT code (148 atoms): 1,309 s on 16 vCPUs (AMD EPYC)."]}